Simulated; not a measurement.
{"material": "amorphous Mg₀.₅Si₀.₅O₀.₉₁N₀.₃₉ on GaN", "family": "amorphous insulators on GaN and silicon carbide", "design": {"channel": "GaN", "host": "Mg", "guest": "Si", "share": 0.5, "nitrogen": 0.3}, "what": "one cell of amorphous Mg₀.₅Si₀.₅O₀.₉₁N₀.₃₉", "formula": "Mg28N22O51Si28", "method": "Quenched from the melt with the learned potential PET-MAD, which also gave the vibrations, and relaxed with its cell in r²SCAN (our DFT code). The gap with vibrations is from one snapshot, so its difference from the gap at rest is noisy. A gap is at Γ. It passes over one filled level for every 20 anions, and up to as many empty ones that are spread over fewer than ten atoms. The optical permittivity is from r²SCAN in VASP.", "check_against_measurements": {"summary": "Barriers for holes were compared with 18 photoemission values from three groups, mostly of simple oxides on GaN. A change of insulator within one group's values was 0.63 eV off, against 1.03 eV for predicting no change, but among the metal oxides alone it was hardly better than predicting no change. Barriers for electrons failed the same check (1.6 eV off, no better than no change), and oxynitrides, the interface's own dipole and the other properties are unchecked.", "properties": {"barrier for holes": {"bar": "missed, with an error in a change of 0.63 eV, where 0.5 was allowed and predicting no change gives 1.03", "least_change_taken_as_resolved": "0.65 eV"}}, "failed": {"barrier for electrons": "an error in a change of 1.63 eV, against a bar of 0.50 and 1.60 for predicting no change"}}, "known_limit": "Against 12 measured cases on GaN and SiC, ten of this method's conduction edges were within about 0.8 eV, as often high as low. MgO's was about 3 eV too low, and that of an oxide of Al and Ti 1.5 eV too high. So a change in the barrier for electrons between insulators was no better than predicting none.", "caveats": ["By our own rule, a cell is partly crystallised if its cations' strongest Bragg peak is over half a perfect crystal's. Glassy ones have 0.15 to 0.4 of it, and some lie between.", "The hybrid's gaps of these glasses can miss those of real films by about 2 eV either way. Silica's is 9.9 eV against a measured 8.9 (Afanas'ev and Stesmans, 2000), and MgO's barriers on GaN are 2.3 eV for holes and 0.1 for electrons, against a measured 1.2 and 2.8 (Supardan and colleagues, 2019)."], "quench_ps": 14.4, "partly_crystallised": false, "density_g_cm3": 2.711, "optical_permittivity_zz": 2.883, "gap_ev": {"r2scan": 3.286, "hse06": 4.173, "dielectric_dependent_pbe0": 5.744, "dielectric_dependent_pbe0_with_vibrations": 5.468}, "cations": {"Mg": {"anions_around": 4.464, "median_bond_angstrom": 2.051}, "Si": {"anions_around": 4.0, "median_bond_angstrom": 1.674}}, "largest_force_left_ev_angstrom": 0.021, "structure_from_learned_potential": {"lattice_angstrom": [[11.687, 0.0, 0.0], [0.0, 11.687, 0.0], [0.0, 0.0, 11.687]], "sites_fractional": [["O", 0.5762, 0.8711, 0.0136], ["O", 0.7568, 0.796, 0.4746], ["Mg", 0.0627, 0.2563, 0.4819], ["N", 0.7563, 0.476, 0.0873], ["O", 0.8526, 0.7305, 0.7069], ["Si", 0.4031, 0.8391, 0.4279], ["O", 0.1703, 0.232, 0.6396], ["O", 0.0025, 0.5835, 0.6352], ["O", 0.8471, 0.3126, 0.2018], ["Mg", 0.6673, 0.1202, 0.8807], ["O", 0.48, 0.4943, 0.2187], ["Mg", 0.8282, 0.8319, 0.8564], ["O", 0.5804, 0.1346, 0.7384], ["Mg", 0.6444, 0.8437, 0.5899], ["O", 0.7842, 0.9923, 0.8874], ["Mg", 0.8759, 0.0572, 0.6318], ["O", 0.1105, 0.0871, 0.4524], ["Si", 0.3056, 0.2239, 0.6654], ["Mg", 0.2531, 0.0945, 0.0623], ["O", 0.2889, 0.1308, 0.232], ["Mg", 0.3573, 0.5215, 0.1015], ["Mg", 0.7493, 0.5505, 0.9292], ["Mg", 0.5782, 0.8425, 0.2165], ["Mg", 0.2705, 0.3289, 0.9207], ["O", 0.0046, 0.874, 0.8955], ["N", 0.7531, 0.8003, 0.2466], ["Mg", 0.1211, 0.4534, 0.2993], ["N", 0.2508, 0.7442, 0.9498], ["N", 0.0767, 0.2962, 0.8432], ["Si", 0.986, 0.6417, 0.2667], ["Mg", 0.5188, 0.5876, 0.4822], ["N", 0.3656, 0.4982, 0.4299], ["O", 0.5629, 0.792, 0.7199], ["N", 0.2579, 0.8758, 0.4354], ["O", 0.7962, 0.5062, 0.6468], ["N", 0.1498, 0.6, 0.8084], ["O", 0.9748, 0.5083, 0.2015], ["O", 0.7578, 0.1588, 0.0237], ["Si", 0.2913, 0.6232, 0.869], ["Mg", 0.2607, 0.6463, 0.4116], ["Si", 0.0505, 0.2323, 0.7163], ["Si", 0.8831, 0.5947, 0.7116], ["O", 0.5921, 0.1341, 0.5127], ["Si", 0.9345, 0.2433, 0.2875], ["Si", 0.664, 0.1109, 0.6343], ["Si", 0.5424, 0.0223, 0.437], ["Mg", 0.0338, 0.461, 0.866], ["N", 0.5626, 0.5716, 0.655], ["O", 0.8984, 0.2674, 0.4173], ["O", 0.9573, 0.7264, 0.1541], ["N", 0.4935, 0.9132, 0.5177], ["O", 0.7198, 0.9835, 0.6343], ["N", 0.4365, 0.2972, 0.3433], ["Si", 0.8411, 0.0504, 0.0017], ["Mg", 0.0847, 0.7259, 0.9153], ["Si", 0.3857, 0.4264, 0.2992], ["O", 0.0027, 0.921, 0.3185], ["O", 0.3408, 0.2398, 0.7963], ["O", 0.4251, 0.0776, 0.3809], ["O", 0.3852, 0.6736, 0.7713], ["Si", 0.9885, 0.9898, 0.1965], ["N", 0.3518, 0.9444, 0.0628], ["Si", 0.6221, 0.7338, 0.0032], ["N", 0.5879, 0.6373, 0.8966], ["Si", 0.8847, 0.4291, 0.1268], ["Mg", 0.7051, 0.303, 0.0899], ["Si", 0.4725, 0.9589, 0.977], ["N", 0.1114, 0.9761, 0.1196], ["Si", 0.0311, 0.2427, 0.9711], ["Si", 0.4162, 0.1745, 0.2768], ["N", 0.0407, 0.8787, 0.5512], ["Mg", 0.8213, 0.3248, 0.5606], ["O", 0.6307, 0.9886, 0.3382], ["O", 0.1826, 0.9844, 0.9063], ["N", 0.8785, 0.9434, 0.1031], ["O", 0.4267, 0.8533, 0.2903], ["N", 0.3428, 0.4998, 0.9312], ["N", 0.2675, 0.4299, 0.2141], ["O", 0.2257, 0.488, 0.6277], ["Si", 0.4852, 0.2028, 0.0416], ["O", 0.1465, 0.2313, 0.0444], ["Mg", 0.2854, 0.927, 0.2236], ["Mg", 0.4043, 0.8499, 0.6963], ["Mg", 0.919, 0.7474, 0.5323], ["Si", 0.179, 0.8331, 0.5519], ["O", 0.1181, 0.6283, 0.3122], ["N", 0.8967, 0.6555, 0.377], ["O", 0.9744, 0.3039, 0.6278], ["O", 0.3621, 0.3209, 0.5794], ["Mg", 0.2064, 0.2745, 0.1915], ["Si", 0.6574, 0.4668, 0.6759], ["O", 0.6612, 0.4272, 0.8098], ["Mg", 0.5206, 0.4532, 0.9056], ["O", 0.4082, 0.7094, 0.4699], ["O", 0.0148, 0.0956, 0.7186], ["Mg", 0.5166, 0.2939, 0.4977], ["O", 0.6459, 0.3729, 0.5715], ["O", 0.888, 0.025, 0.4696], ["O", 0.5117, 0.1598, 0.1748], ["Mg", 0.1061, 0.958, 0.7431], ["Si", 0.0177, 0.9819, 0.4479], ["O", 0.0622, 0.2922, 0.2739], ["Mg", 0.4315, 0.0919, 0.7946], ["O", 0.7758, 0.1893, 0.6452], ["N", 0.4002, 0.9246, 0.8513], ["Si", 0.5316, 0.6644, 0.7627], ["O", 0.1804, 0.6894, 0.5657], ["O", 0.9002, 0.5558, 0.8441], ["Si", 0.2804, 0.4217, 0.5165], ["O", 0.5711, 0.6915, 0.1249], ["Si", 0.1416, 0.5914, 0.6635], ["Si", 0.7618, 0.7066, 0.3616], ["Si", 0.2924, 0.8818, 0.9415], ["O", 0.2351, 0.8785, 0.6714], ["Mg", 0.6313, 0.5577, 0.202], ["N", 0.9755, 0.1045, 0.9691], ["O", 0.653, 0.6178, 0.3652], ["Mg", 0.7845, 0.938, 0.3668], ["Mg", 0.2774, 0.0502, 0.479], ["O", 0.5588, 0.317, 0.0105], ["O", 0.3482, 0.0997, 0.6264], ["O", 0.1695, 0.3781, 0.4482], ["Si", 0.0589, 0.9792, 0.9822], ["O", 0.9628, 0.3647, 0.0194], ["N", 0.5183, 0.0929, 0.9564], ["N", 0.771, 0.7451, 0.0011], ["O", 0.3516, 0.2338, 0.0345], ["O", 0.9355, 0.1125, 0.24], ["Si", 0.8339, 0.7979, 0.1245]]}, "structure_after_r2scan": {"lattice_angstrom": [[11.723, -0.026, -0.046], [-0.026, 11.706, -0.057], [-0.046, -0.057, 11.566]], "sites_fractional": [["O", 0.5749, 0.8696, 0.0154], ["O", 0.759, 0.7975, 0.4755], ["Mg", 0.0634, 0.2601, 0.4824], ["N", 0.7559, 0.4754, 0.0869], ["O", 0.8542, 0.7304, 0.7059], ["Si", 0.4035, 0.8375, 0.4297], ["O", 0.1709, 0.2366, 0.6383], ["O", 0.0023, 0.5827, 0.6341], ["O", 0.8456, 0.3141, 0.2038], ["Mg", 0.6678, 0.1178, 0.8789], ["O", 0.4821, 0.4911, 0.2195], ["Mg", 0.8291, 0.8309, 0.855], ["O", 0.5777, 0.1368, 0.7365], ["Mg", 0.6442, 0.8432, 0.59], ["O", 0.7853, 0.9913, 0.884], ["Mg", 0.8738, 0.0566, 0.6376], ["O", 0.1091, 0.089, 0.4515], ["Si", 0.306, 0.2264, 0.6634], ["Mg", 0.252, 0.0936, 0.0669], ["O", 0.2861, 0.1338, 0.2355], ["Mg", 0.3597, 0.5224, 0.1017], ["Mg", 0.7488, 0.5501, 0.9281], ["Mg", 0.5791, 0.8397, 0.2178], ["Mg", 0.2698, 0.3277, 0.9221], ["O", 0.0039, 0.8713, 0.8965], ["N", 0.7541, 0.7995, 0.2461], ["Mg", 0.121, 0.4577, 0.2992], ["N", 0.2516, 0.7443, 0.9524], ["N", 0.0809, 0.2954, 0.8464], ["Si", 0.9855, 0.6429, 0.265], ["Mg", 0.5177, 0.5899, 0.4817], ["N", 0.3666, 0.5015, 0.4298], ["O", 0.5627, 0.7886, 0.719], ["N", 0.2581, 0.8752, 0.4313], ["O", 0.7955, 0.5074, 0.646], ["N", 0.1493, 0.6014, 0.8094], ["O", 0.9754, 0.5096, 0.1992], ["O", 0.7598, 0.1588, 0.022], ["Si", 0.2913, 0.6234, 0.8698], ["Mg", 0.2612, 0.6476, 0.4097], ["Si", 0.0529, 0.2336, 0.7169], ["Si", 0.8841, 0.5949, 0.711], ["O", 0.5946, 0.1345, 0.5093], ["Si", 0.9333, 0.2443, 0.2887], ["Si", 0.6635, 0.1124, 0.6341], ["Si", 0.5437, 0.0217, 0.4342], ["Mg", 0.0351, 0.4605, 0.863], ["N", 0.5611, 0.5674, 0.6545], ["O", 0.8968, 0.265, 0.4197], ["O", 0.957, 0.7269, 0.1514], ["N", 0.4957, 0.9143, 0.5159], ["O", 0.7169, 0.9847, 0.6347], ["N", 0.4323, 0.2974, 0.3466], ["Si", 0.8423, 0.0501, 0.0002], ["Mg", 0.084, 0.7249, 0.9221], ["Si", 0.3856, 0.4266, 0.2995], ["O", 0.9989, 0.9221, 0.3193], ["O", 0.3411, 0.2392, 0.7962], ["O", 0.4267, 0.0749, 0.3768], ["O", 0.3844, 0.6728, 0.7708], ["Si", 0.9885, 0.9905, 0.1962], ["N", 0.3523, 0.9454, 0.0642], ["Si", 0.6213, 0.7328, 0.0027], ["N", 0.5865, 0.6348, 0.8964], ["Si", 0.8837, 0.4284, 0.1263], ["Mg", 0.7046, 0.3021, 0.0885], ["Si", 0.4729, 0.9585, 0.978], ["N", 0.1111, 0.9737, 0.12], ["Si", 0.0319, 0.2415, 0.9735], ["Si", 0.4148, 0.1752, 0.2769], ["N", 0.0424, 0.8813, 0.5515], ["Mg", 0.8213, 0.3232, 0.5626], ["O", 0.6306, 0.9855, 0.3347], ["O", 0.1827, 0.9825, 0.9047], ["N", 0.8775, 0.944, 0.1028], ["O", 0.4265, 0.8405, 0.2903], ["N", 0.3419, 0.4993, 0.93], ["N", 0.2671, 0.4324, 0.2137], ["O", 0.2281, 0.493, 0.6293], ["Si", 0.4845, 0.2021, 0.0405], ["O", 0.145, 0.2297, 0.0503], ["Mg", 0.2839, 0.915, 0.2229], ["Mg", 0.4038, 0.8434, 0.6959], ["Mg", 0.9203, 0.7488, 0.5322], ["Si", 0.1792, 0.8338, 0.5492], ["O", 0.1184, 0.6325, 0.3091], ["N", 0.8971, 0.6553, 0.3764], ["O", 0.975, 0.3072, 0.6315], ["O", 0.3634, 0.3261, 0.5821], ["Mg", 0.2038, 0.2759, 0.198], ["Si", 0.6581, 0.4657, 0.6753], ["O", 0.6636, 0.4268, 0.8102], ["Mg", 0.5201, 0.4518, 0.9043], ["O", 0.4053, 0.7122, 0.4831], ["O", 0.0178, 0.0971, 0.7167], ["Mg", 0.5163, 0.2931, 0.4998], ["O", 0.6479, 0.3699, 0.5711], ["O", 0.8871, 0.0259, 0.4734], ["O", 0.5102, 0.1616, 0.1754], ["Mg", 0.1091, 0.9594, 0.7383], ["Si", 0.0159, 0.9848, 0.4495], ["O", 0.0594, 0.2969, 0.2777], ["Mg", 0.4298, 0.0907, 0.7929], ["O", 0.776, 0.1895, 0.651], ["N", 0.3999, 0.9237, 0.8508], ["Si", 0.5304, 0.6615, 0.7618], ["O", 0.1764, 0.6906, 0.5631], ["O", 0.9017, 0.5565, 0.8447], ["Si", 0.2825, 0.4262, 0.5179], ["O", 0.5716, 0.6894, 0.1249], ["Si", 0.1411, 0.5937, 0.6632], ["Si", 0.763, 0.7072, 0.3617], ["Si", 0.2926, 0.8819, 0.9412], ["O", 0.2377, 0.878, 0.6695], ["Mg", 0.632, 0.5563, 0.202], ["N", 0.9767, 0.103, 0.9679], ["O", 0.6528, 0.6204, 0.3665], ["Mg", 0.7853, 0.9382, 0.3664], ["Mg", 0.276, 0.052, 0.4714], ["O", 0.5579, 0.3161, 0.0092], ["O", 0.3473, 0.1034, 0.6196], ["O", 0.1711, 0.382, 0.4489], ["Si", 0.0595, 0.978, 0.9808], ["O", 0.9614, 0.3626, 0.0199], ["N", 0.5205, 0.0913, 0.9566], ["N", 0.7695, 0.7451, 0.9993], ["O", 0.3513, 0.2303, 0.0326], ["O", 0.9377, 0.1143, 0.239], ["Si", 0.8335, 0.7988, 0.1233]]}, "run_times": ["r²SCAN and HSE06 on the channel's crystal in our DFT code (4 atoms): 11 s on 16 vCPUs (Intel Xeon).", "melt, quench and vibrations of the glass with PET-MAD, 6 runs (129 atoms): 1,989 to 4,084 s each on 4 vCPUs (AMD EPYC).", "r²SCAN relaxation of the glass in our DFT code, 6 runs (129 atoms): 101 to 520 s each on 16 vCPUs (AMD EPYC, Intel Xeon).", "levels of the glass in our DFT code, once with HSE06 and twice with dielectric-dependent PBE0, 6 runs (129 atoms): 189 to 385 s each on 16 vCPUs (AMD EPYC, Intel Xeon).", "melt and quench of the insulator on the channel with PET-MAD, 10 runs (314 atoms): 998 to 2,123 s each on 16 vCPUs (AMD EPYC, Intel Xeon).", "r²SCAN relaxation of the stack in our DFT code, 10 runs (404 atoms): 343 to 2,618 s each on 16 vCPUs (AMD EPYC, Intel Xeon)."]}